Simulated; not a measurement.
{"formula": "K2PtTe2", "space_group": "Immm", "property": "Seebeck coefficient against doping and temperature", "of": {"carriers": "electrons"}, "method": {"name": "Boltzmann equation at a constant relaxation time, on r²SCAN's bands with spin–orbit coupling and without rVV10", "program": "The DFT code and BoltzTraP2 26.3.1", "known_error": "In our tests on 18 doped crystals with gaps under 1 eV in r²SCAN, it missed 76 measured coefficients by 24 μV/K in the median, and nine in ten by under 100."}, "notes": ["BoltzTraP2 interpolated the bands from 532 k-points that symmetry leaves distinct, and misses further points near the edges by about 1 meV.", "Each mass is that of one parabolic band with as many electrons and the same conductivity or Seebeck coefficient. Those are of the electrons alone, and count the undoped crystal's own among them.", "While one sign of carrier conducts, the coefficient depends on how the relaxation time changes with energy, and not on its length. The second set of values has scattering in proportion to the density of states, which in doped crystals missed measurements by more, nearly always falling short, and sometimes had the wrong sign.", "The highest power factor is sought among the dopings of 10¹⁷ to 10²¹ per cm³ that give the coefficient the carriers' own sign, and leave the Fermi level within 0.5 eV of the gap.", "Doping only moves the Fermi level in the static crystal's bands, which is crude at 10²¹ per cm³. Phonon drag and polarons are left out, and whether the crystal can be so doped or so heated isn't calculated.", "The remaining notes are on the crystal's structure and ground state.", "Without spin–orbit coupling, a narrow gap in r²SCAN+rVV10 of a compound of Sb, Te, Hg or Tl can be too wide as well as too narrow."], "caution": "Some of these results are doubtful; see the notes after them.", "values": {"net_doping_per_cm3": [1e+18, 1e+19, 1e+20, 1e+21], "seebeck_coefficient_microvolt_per_K": {"300 K": [-581, -383, -188, -36], "600 K": [-646, -448, -250, -70], "900 K": [-506, -480, -286, -98]}, "seebeck_coefficient_with_scattering_by_density_of_states_microvolt_per_K": {"300 K": [-554, -357, -174, -30], "600 K": [-632, -434, -238, -60], "900 K": [-593, -469, -273, -83]}, "seebeck_coefficient_by_axis_microvolt_per_K": {"a": {"300 K": [-581, -383, -189, -36], "600 K": [-646, -448, -250, -70], "900 K": [-488, -480, -287, -98]}, "b": {"300 K": [-581, -383, -189, -36], "600 K": [-646, -448, -250, -70], "900 K": [-544, -481, -286, -97]}, "c": {"300 K": [-498, -300, -104, 6], "600 K": [-554, -359, -161, -6], "900 K": [361, -329, -199, -38]}}, "conductivity_over_relaxation_time_1e18_per_ohm_m_s": {"300 K": [0.064, 0.64, 6.3, 57], "600 K": [0.062, 0.61, 6.1, 56], "900 K": [0.1, 0.6, 5.9, 55]}, "conductivity_over_relaxation_time_by_axis_1e18_per_ohm_m_s": {"a": {"300 K": [0.11, 1.1, 11, 97], "600 K": [0.1, 1.0, 10, 95], "900 K": [0.18, 1.0, 10, 93]}, "b": {"300 K": [0.083, 0.83, 8.2, 75], "600 K": [0.08, 0.8, 7.9, 73], "900 K": [0.13, 0.78, 7.7, 71]}, "c": {"300 K": [0.0013, 0.013, 0.09, 0.13], "600 K": [0.00063, 0.0062, 0.051, 0.13], "900 K": [0.002, 0.0042, 0.035, 0.13]}}, "undoped_seebeck_coefficient_microvolt_per_K": {"600 K": -538, "900 K": -371}, "undoped_seebeck_coefficient_with_scattering_by_density_of_states_microvolt_per_K": {"600 K": -800, "900 K": -580}, "undoped_seebeck_coefficient_by_axis_microvolt_per_K": {"a": {"600 K": -518, "900 K": -333}, "b": {"600 K": -613, "900 K": -451}, "c": {"600 K": 707, "900 K": 553}}, "undoped_conductivity_over_relaxation_time_1e18_per_ohm_m_s": {"600 K": 0.0017, "900 K": 0.074}, "undoped_conductivity_over_relaxation_time_by_axis_1e18_per_ohm_m_s": {"a": {"600 K": 0.0029, "900 K": 0.13}, "b": {"600 K": 0.0021, "900 K": 0.09}, "c": {"600 K": 8e-05, "900 K": 0.0025}}, "undoped_carriers_of_each_sign_per_cm3": {"600 K": 2.2e+16, "900 K": 9.8e+17}, "fermi_level_above_the_conduction_band_bottom_eV": {"300 K": [-0.11, -0.05, 0.02, 0.21], "600 K": [-0.27, -0.15, -0.03, 0.2], "900 K": [-0.41, -0.27, -0.08, 0.2]}, "conductivity_mass_in_electron_masses": {"300 K": [0.44, 0.44, 0.45, 0.49], "600 K": [0.46, 0.46, 0.46, 0.5], "900 K": [0.48, 0.48, 0.48, 0.52]}, "seebeck_mass_in_electron_masses": {"300 K": [2.0, 2.0, 1.9, 1.2], "600 K": [1.6, 1.6, 1.6, 1.2], "900 K": [1.4, 1.4, 1.4, 1.2]}, "highest_power_factor_over_relaxation_time_1e10_W_per_m_K2_s": {"300 K": 23, "600 K": 45, "900 K": 66}, "doping_at_that_power_factor_per_cm3": {"300 K": 1e+20, "600 K": 3e+20, "900 K": 4e+20}, "seebeck_coefficient_at_that_power_factor_microvolt_per_K": {"300 K": -163, "600 K": -170, "900 K": -169}, "gap_of_these_bands_eV": 0.98}, "structure": {"cell": {"a": 3.968, "b": 7.862, "c": 10.181}, "sites": [["K", "4i", 0, 0, 0.2946], ["Pt", "2b", 0, 0.5, 0.5], ["Te", "4g", 0, 0.2234, 0]], "relaxed_in": "r²SCAN+rVV10", "starting_structure": "a calculated one from the Materials Project"}, "ground_state": {"method": "r²SCAN+rVV10", "program": "dft", "energy_above_hull_meV_per_atom": 0, "magnetic_order": "none"}, "notes_on_the_results": {"notes": ["The undoped crystal's own electrons and holes change the coefficient by 10 μV/K or more up to 10¹⁸ per cm³ at 900 K, and the second set's often at heavier doping and lower temperature too. Those values hang on the gap, and on giving electrons and holes the same relaxation time. r²SCAN usually makes a gap too narrow. HSE06 gives these bands a gap of 1.39 eV.", "The bands have a gap of 0.98 eV, against a gap of 1.02 eV without spin–orbit coupling.", "Within 0.3 eV of their bottom, the conduction bands have minima at a point near k = (0.26, 0.5, 0) (4 valleys). Here k is in the reciprocal axes of the conventional cell. Valleys with a barrier of under 15 meV between them count as one.", "The undoped values hang on the gap, and the coefficient above all on the assumption that electrons and holes have the same relaxation time. At 600 K they hold only for a perfect crystal, since a real one's defects can outnumber so few carriers. At 300 K the gap is too wide for the sums to give them.", "The values without an axis are for grains of all orientations side by side. It can conduct under 5% as well along c as it does at best, so the coefficient there is of little use, and a few carriers of the other sign can set it."]}, "run_times": {"this_property": ["r²SCAN single point, 2 runs (5 atoms): 5 s (72 k-points) and 13 s (288 k-points) on 4 vCPUs (Intel Xeon).", "r²SCAN single point with band energies, 3 runs (5 atoms, 72 k-points): from 3 s (bands at 20 k-points) to 17 s (bands at 78 k-points) on 4 vCPUs, summing to 26 s.", "r²SCAN+SOC single point with band energies, 3 runs (5 atoms, 72 k-points): from 10 s (bands at 54 k-points) to 25 s (bands at 260 k-points) on 16 vCPUs (AMD EPYC), summing to 50 s.", "BoltzTraP2, band interpolation and Boltzmann transport (5 atoms, 4 bands, 532 irreducible k-points): 4 s on 4 vCPUs (Intel Xeon).", "BoltzTraP2, band interpolation and search for valleys (5 atoms, 4 bands, 532 irreducible k-points): 4 s on 4 vCPUs (Intel Xeon).", "Together these used 17 vCPU-minutes."]}}